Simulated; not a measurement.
{"property": "how strain changes a point defect's energies", "host": "fcc Au", "formula": "Au", "defect": "Mg on a site of Au", "symbol": "Mg_Au", "method": "Plane-wave PAW DFT, in a supercell of 108 sites with 6×6×6 k-points, Methfessel–Paxton smearing of 0.2 eV and the defect's own symmetry, at 0 K and without vibrations, dispersion or spin–orbit coupling. It started on that site and was rattled and relaxed, and no other site was searched. PBEsol relaxed the atoms to 0.005 eV/Å without strain, and to 0.01 at each strain of the series. r²SCAN and RPBE each moved the atoms again, without strain. Each method has its own lattice and elastic constants, and its cutoff's middle is 390 eV in PBEsol, 450 eV in r²SCAN and 390 eV in RPBE. Each relaxed cell was searched for lower electronic states of that symmetry. A strained one starts from the unstrained structure and magnetic order, so another form may come lower under strain. Dipoles come from the stress less the perfect supercell's, averaged over the defect's own symmetry.", "known_error": "On about 4×4×4 k-points the main method (PBEsol, or RPBE in Fe, Co and Ni) missed 63 measured volumes of solutes and vacancies in elemental metals by just over 25% of their mean size on average, with every clear sign right, which narrowly fails a mark that was set beforehand. It was worst in iron and for both vacancies that were checked, whose contractions came out about twice the measured ones. No compound was checked. The series' departures from straight lines depend on the k-mesh, and are unsure.", "definitions": "Strain and stress are positive in tension. The conventional cell's a lies along x and its b in the plane of x and y, and tensors are listed as xx, yy, zz, yz, xz and xy. The elastic dipole is minus the formation energy's slope in the strain, with the atoms' chemical potentials fixed. The relaxation volume is that energy's slope in the pressure, where 1 Å³ is 6.24 meV/GPa. It's the crystal's change of volume at a fixed number of sites. An atom's listed neighbours are only its nearest, and may leave out bonds that are over about a tenth longer. Under biaxial strain the crystal is a film on the named plane with a free face, and under uniaxial stress a bar along the named direction with free sides, both by linear elasticity.", "notes": [], "host_crystal": {"space_group": "Fm-3m", "a_b_c_Å": {"PBEsol": [4.083, 4.083, 4.083], "r²SCAN": [4.124, 4.124, 4.124], "RPBE": [4.198, 4.198, 4.198]}, "volume_per_atom_Å3": {"PBEsol": 17.01, "r²SCAN": 17.54, "RPBE": 18.5}, "bulk_modulus_GPa": {"PBEsol": 175, "r²SCAN": 154, "RPBE": 121}, "elastic_constants_in_PBEsol_GPa": {"C11": 193, "C12": 166, "C44": 34}}, "structure_in_PBEsol": {"point_group_within_0.04_Å": "m-3m", "in_words": "One Mg has 12 Au at 2.87 Å, and lies on a site of Au, which in the perfect crystal has 12 neighbours at a mean 2.89 Å.", "nearest_atoms_Å": ["Mg 0.00 0.00 0.00", "Au 2.03 2.03 0.00", "Au 2.03 0.00 2.03", "Au 2.03 0.00 -2.03", "Au -2.03 2.03 0.00", "Au -2.03 -2.03 0.00", "Au 0.00 -2.03 -2.03", "Au -2.03 0.00 2.03", "Au 0.00 2.03 2.03", "Au 0.00 -2.03 2.03", "Au 2.03 -2.03 0.00", "Au -2.03 0.00 -2.03", "Au 0.00 2.03 -2.03"]}, "Bader_charges_and_volumes_in_PBEsol": "Mg +1.62 e and 5.6 Å³", "elastic_dipole_eV": {"PBEsol": [-0.4, -0.4, -0.4, 0.0, 0.0, 0.0], "r²SCAN": [-0.9, -0.9, -0.9, 0.0, 0.0, 0.0], "RPBE": [-0.5, -0.5, -0.5, 0.0, 0.0, 0.0]}, "relaxation_volume_Å3": {"PBEsol": -0.4, "r²SCAN": -0.9, "RPBE": -0.7}, "slopes_of_the_formation_energy": {"meV_per_%_of_biaxial_strain": {"(1 1 1)": {"PBEsol": 3, "r²SCAN": 5, "RPBE": 3}}, "meV_per_%_of_strain_under_uniaxial_stress": {"[1 0 0]": {"PBEsol": 0, "r²SCAN": 1, "RPBE": 0}}}, "agreement_of_the_methods": "Each of the defect's volumes and slopes has 3 methods. Of the 1 that aren't close to zero, they agree on every sign, and their range is a median 61% of the largest size.", "series_in_PBEsol": {"hydrostatic_pressure": {"volume_change_%": [-1.5, 0.0, 1.5], "pressure_GPa": [2.75, 0.0, -2.5], "defect": {"change_in_formation_energy_meV": [-8, 0, 4], "mean_distance_from_Mg_to_its_12_nearest_Au_Å": [2.853, 2.867, 2.882]}}, "biaxial_strain_on_(1 1 1)": {"strain_%": [-2.0, -1.0, 0.0, 1.0, 2.0], "stress_GPa": [-4.1, -1.83, 0.0, 1.45, 2.59], "volume_change_per_unit_strain": 0.62, "defect": {"change_in_formation_energy_meV": [-19, -15, 0, -9, -7], "mean_distance_from_Mg_to_its_12_nearest_Au_Å": [2.854, 2.861, 2.867, 2.874, 2.88]}}, "uniaxial_stress_along_[1 0 0]": {"strain_%": [-1.0, 0.0, 1.0], "stress_GPa": [-0.35, 0.0, 0.42], "volume_change_per_unit_strain": 0.07, "defect": {"change_in_formation_energy_meV": [-3, 0, -2], "mean_distance_from_Mg_to_its_12_nearest_Au_Å": [2.867, 2.867, 2.868]}}}, "run_times": ["PBEsol relaxation, in the DFT code (108 atoms): 96 s on 32 vCPUs (AMD EPYC 9755).", "PBEsol relaxation and search for lower states of the perfect supercell, in the DFT code (108 atoms): 96 s on 32 vCPUs (Intel Xeon).", "PBEsol relaxation and search for lower states, in the DFT code (108 atoms): 121 s on 32 vCPUs (Intel Xeon).", "PBEsol relaxations and searches for lower states under strain of the perfect supercell, in the DFT code, 3 runs (108 atoms): 174 to 736 s each on 32 vCPUs (AMD EPYC).", "PBEsol relaxations and searches for lower states under strain, in the DFT code, 3 runs (108 atoms): 537 to 1,092 s each on 32 vCPUs (AMD EPYC, Intel Xeon).", "r²SCAN relaxation and search for lower states of the perfect supercell, in the DFT code (108 atoms): 199 s on 32 vCPUs (AMD EPYC).", "r²SCAN relaxation and search for lower states, in the DFT code (108 atoms): 149 s on 32 vCPUs (AMD EPYC).", "RPBE relaxation and search for lower states of the perfect supercell, in the DFT code (108 atoms): 80 s on 32 vCPUs (AMD EPYC).", "RPBE relaxation and search for lower states, in the DFT code (108 atoms): 82 s on 32 vCPUs (AMD EPYC)."]}